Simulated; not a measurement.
{"formula": "NiSbO(PO4)2", "space_group": "Pnma", "property": "relaxed structure and formation energy", "method": {"name": "r²SCAN+U (U = 2.4 eV on Ni)", "program": "dft", "known_error": "On oxides and halides with a U in our tests, it missed measured formation enthalpies by 0.03 eV per atom and volumes by 1% on average. Its competing phases and elements may have used any of our builds. Put on one zero, their energies agreed within 0.13 meV per atom in nine of ten, but about one magnetic run in fifty ended in another state."}, "notes": ["A learned potential took the relaxation's first steps, and DFT finished it. No distortion of lower symmetry was looked for, except any that an order of spins or orbitals brings, so the crystal may be unstable against one.", "The values with spin–orbit coupling rest on a further run, with no atom moved and the spins started along c. All the others leave it out.", "The hull is built from a list of measured and predicted phases of these elements, in the same method. Most of those were relaxed by a learned potential and then loosely by DFT, which in a few left the potential's cell as it was.", "The energies of the metals with a U, and of O₂, F₂ and Cl₂, each have a shift that is fitted to measured formation enthalpies.", "A label such as P1 counts that element's sites, in the structure's order.", "The formation energy is relative to Ni's fitted energy, rhombohedral Sb, black P (measured enthalpies usually start from red P or else from white P, which lies higher) and O₂'s fitted energy.", "In our tests on oxides, the gap in r²SCAN with a U missed measured ones by 0.5 eV on average, and was about as often too wide as too narrow.", "r²SCAN+U can choose the wrong magnetic order, or give one to a crystal that really has none."], "caution": "Some of these results are doubtful; see the notes after them.", "values": {"formation_energy_eV_per_atom": -1.881, "energy_above_hull_meV_per_atom": 109, "band_gap_eV": 0.81, "gap_is_direct": true, "least_direct_gap_eV": 0.81, "density_g_per_cm3": 3.83, "volume_Å3_per_atom": 12.88, "magnetic_order": "antiferromagnetic", "kind_of_order_is_decided_in_this_method": true, "net_moment_μB_per_formula_unit": 0.0, "formation_energy_with_spin_orbit_eV_per_atom": -1.877, "band_gap_with_spin_orbit_eV": 0.81, "dimensions_of_bonding": 3, "is_polar": false, "nearest_neighbours_Å": {"P–O": 1.52, "Ni–O": 1.85, "Sb–O": 1.92}, "neighbours": {"Ni": "6 O (2 at 1.85, 2 at 1.99 and 2 at 2.09 Å) [NiO₆ octahedron, uneven bonds, angles 77 to 103°]", "Sb": "6 O at 1.92 to 2.01 Å [SbO₆ octahedron, angles 72 to 105°]", "P1 and P2": "4 O at 1.52 to 1.58 Å", "O1, O3, O4 and O6": "1 P at 1.52 to 1.58 Å and 1 Sb at 1.96 to 2.01 Å (P–O–Sb 95 to 165°)", "O2": "1 Sb at 1.92 Å and 2 Ni at 1.99 Å", "O5": "1 P at 1.52 Å and 2 Ni at 2.09 Å", "O7": "1 P at 1.52 Å and 1 Ni at 1.85 Å (P–O–Ni 132°)"}, "shortest_distances_of_other_pairs_Å": {"Ni–Ni": 3.16, "Ni–Sb": 3.5}, "lowest_mixture_of_other_formulas": [{"formula": "SbO(PO4)", "space_group": "C2/c", "share_of_atoms": 0.538, "formation_energy_eV_per_atom": -2.045, "structure_is_from": "the Materials Project"}, {"formula": "Ni2P2O7", "space_group": "P2_1/c", "share_of_atoms": 0.423, "formation_energy_eV_per_atom": -2.1, "structure_is_from": "the Materials Project"}, {"formula": "O2", "share_of_atoms": 0.038}], "energy_above_that_mixture_meV_per_atom": 109}, "structure": {"cell": {"a": 13.649, "b": 6.31, "c": 7.776}, "sites": [["Ni", "4a", 0, 0, 0], ["Sb", "4c", 0.1218, 0.25, 0.3399], ["P", "4c", 0.3112, 0.25, 0.4228], ["P", "4c", 0.4428, 0.25, 0.8439], ["O", "4c", 0.0085, 0.25, 0.4977], ["O", "4c", 0.0357, 0.25, 0.1439], ["O", "4c", 0.2163, 0.25, 0.5381], ["O", "4c", 0.2584, 0.25, 0.242], ["O", "4c", 0.5002, 0.25, 0.676], ["O", "8d", 0.1268, 0.5596, 0.3513], ["O", "8d", 0.1307, 0.5466, 0.9511]], "relaxed_in": "r²SCAN+U (U = 2.4 eV on Ni)", "before_relaxation": {"source": "a calculated one from the Alexandria database", "space_group": "Pnma", "cell": {"a": 14.028, "b": 6.402, "c": 7.941}, "sites": [["Ni", "4a", 0, 0, 0], ["Sb", "4c", 0.1192, 0.25, 0.3429], ["P", "4c", 0.3087, 0.25, 0.4116], ["P", "4c", 0.4423, 0.25, 0.8436], ["O", "4c", 0.0111, 0.25, 0.5057], ["O", "4c", 0.0387, 0.25, 0.1467], ["O", "4c", 0.2179, 0.25, 0.5334], ["O", "4c", 0.253, 0.25, 0.2371], ["O", "4c", 0.4939, 0.25, 0.6739], ["O", "8d", 0.1262, 0.5606, 0.3587], ["O", "8d", 0.133, 0.55, 0.9344]]}}, "notes_on_the_results": {"notes": ["Through its 6 O, Ni shares edges with 2 Ni, and corners with 2 Sb and 4 P. Through its 6 O, Sb shares an edge with 1 P, and corners with 2 Ni and 3 P. Through its 4 O, P1 shares an edge with 1 Sb, and corners with 2 Ni. Through its 4 O, P2 shares corners with 2 Ni and 3 Sb.", "No other structure of this formula was found to lie lower.", "Occupations of the d shells' natural orbitals, out of 1 for each spin, with U = 2.4 eV on Ni: Ni, majority 1.00 × 3, 0.99, 0.63 and minority 1.00 × 2, 0.99, 0.29, 0.18.", "The electrons with a U may settle in several states, and this is the lowest that a search found in this cell.", "The band gap is direct, at Γ."]}, "run_times": {"relaxation_and_ground_state": ["The learned potential PET-OMat, first guess at the structure, which DFT may not use (52 atoms): 20 s on 4 vCPUs (AMD EPYC).", "r²SCAN+U single point, 24 runs (spin-polarised): from 8 s (52 atoms, 8 k-points, light settings) to 62 s (104 atoms, 8 k-points, light settings) on 16 vCPUs, summing to 12 min.", "r²SCAN+U single point (52 atoms, 16 k-points, light settings): 28 s on 4 vCPUs (AMD EPYC).", "r²SCAN+U search for the lowest filling of the orbitals, 3 runs (52 atoms, 4 k-points, spin-polarised, light settings): 60 s to 6.2 min each on 4 vCPUs (AMD EPYC), summing to 12 min.", "r²SCAN+U relaxation, 2 runs (52 atoms, spin-polarised): 70 s (36 k-points, 7 steps) and 1.7 min (60 k-points, 9 steps) on 16 vCPUs (AMD EPYC).", "r²SCAN+U single point with band energies, 3 runs (52 atoms, spin-polarised): from 26 s (16 k-points, bands at 14 k-points) to 2.3 min (72 k-points, bands at 93 k-points) on 16 vCPUs (AMD EPYC), summing to 3.5 min.", "r²SCAN+U+SOC single point with band energies (52 atoms, 16 k-points, bands at 14 k-points): 1.9 min on 16 vCPUs (AMD EPYC).", "Together these used 6.4 vCPU-hours."]}}